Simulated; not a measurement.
{"formula": "C3H6NNaO4", "space_group": "P2_1/c", "property": "one free layer's structure and bands, and the energy to peel it off the crystal", "method": {"name": "r²SCAN+rVV10, with HSE06 for the gap that is marked so", "program": "dft", "known_error": "In our tests its exfoliation energies lay within the wide scatter of measurements for three crystals and 35% under the one measurement for a fourth, the gaps of 11 monolayers were on average a fifth narrower than tunnelling spectra give on a substrate (which itself narrows them), and the ionisation energies of three dichalcogenides were within 0.15 eV of the usual values on a substrate, so that with the narrow gaps their affinities came out 0.4 to 0.6 eV too large, while wide-gap BN's ionisation energy was 1.5 eV too small. Those tests were all without HSE06."}, "notes": ["X lies along the layer's a, and Y along its b.", "The layer's values leave out spin–orbit coupling.", "The shortest contact between the crystal's layers is H–H.", "The layer was relaxed with about 14 Å of vacuum between its images, keeping its symmetry, and wasn't tested for distortions or unstable vibrations. Its cell is converged to about 0.3% by its stress, with any steps made between relaxations in fixed cells.", "The space group and the ground state are the bulk crystal's, as are the sizes of the errors in the later notes, though their warnings about the method hold for the layer too.", "The remaining notes are on the crystal's structure and ground state.", "The gap in r²SCAN+rVV10 is typically 20 to 30% too narrow, by our tests."], "caution": "Some of these results are doubtful; see the notes after them.", "structure": {"free_layer": {"layer_group_in_its_standard_setting": "p2_1/b11", "cell": {"a": 6.081, "b": 6.346, "gamma": 90.0}, "columns": ["element", "x", "y", "height_Å"], "atoms": [["Na", 0.1087, 0.9433, -1.628], ["Na", 0.3913, 0.4433, -1.628], ["Na", 0.6087, 0.5567, 1.628], ["Na", 0.8913, 0.0567, 1.628], ["C", 0.6579, 0.1081, -5.365], ["C", 0.8421, 0.6081, -5.365], ["C", 0.7387, 0.5865, -4.023], ["C", 0.7613, 0.0865, -4.023], ["C", 0.6198, 0.0596, -2.802], ["C", 0.8802, 0.5596, -2.802], ["C", 0.1198, 0.4404, 2.802], ["C", 0.3802, 0.9404, 2.802], ["C", 0.2387, 0.9135, 4.023], ["C", 0.2613, 0.4135, 4.023], ["C", 0.1579, 0.3919, 5.365], ["C", 0.3421, 0.8919, 5.365], ["O", 0.1073, 0.1213, -4.794], ["O", 0.3927, 0.6213, -4.794], ["O", 0.0815, 0.6038, -2.904], ["O", 0.4185, 0.1038, -2.904], ["O", 0.7108, 0.998, -1.732], ["O", 0.7892, 0.498, -1.732], ["O", 0.0923, 0.2593, -0.41], ["O", 0.4077, 0.7593, -0.41], ["O", 0.5923, 0.2407, 0.41], ["O", 0.9077, 0.7407, 0.41], ["O", 0.2108, 0.502, 1.732], ["O", 0.2892, 0.002, 1.732], ["O", 0.5815, 0.8962, 2.904], ["O", 0.9185, 0.3962, 2.904], ["O", 0.6073, 0.3787, 4.794], ["O", 0.8927, 0.8787, 4.794], ["N", 0.5331, 0.5909, -3.738], ["N", 0.9669, 0.0909, -3.738], ["N", 0.0331, 0.9091, 3.738], ["N", 0.4669, 0.4091, 3.738], ["H", 0.7182, 0.6143, -6.148], ["H", 0.7818, 0.1143, -6.148], ["H", 0.5479, 0.9749, -5.545], ["H", 0.9521, 0.4749, -5.545], ["H", 0.5573, 0.2506, -5.412], ["H", 0.9427, 0.7506, -5.412], ["H", 0.2498, 0.122, -4.316], ["H", 0.2502, 0.622, -4.316], ["H", 0.5246, 0.842, -0.845], ["H", 0.9755, 0.342, -0.845], ["H", 0.6367, 0.1584, -0.377], ["H", 0.8633, 0.6584, -0.377], ["H", 0.1367, 0.3416, 0.377], ["H", 0.3633, 0.8416, 0.377], ["H", 0.0246, 0.658, 0.845], ["H", 0.4754, 0.158, 0.845], ["H", 0.7498, 0.378, 4.316], ["H", 0.7502, 0.878, 4.316], ["H", 0.0573, 0.2494, 5.412], ["H", 0.4427, 0.7494, 5.412], ["H", 0.0479, 0.5251, 5.545], ["H", 0.4521, 0.0251, 5.545], ["H", 0.2182, 0.8857, 6.148], ["H", 0.2818, 0.3857, 6.148]], "relaxed_in": "r²SCAN+rVV10"}, "bulk_crystal": {"cell": {"a": 13.457, "b": 6.081, "c": 6.346, "beta": 102.06}, "sites": [["Na", "4e", 0.1235, 0.1105, 0.1111], ["C", "4e", 0.2123, 0.6225, 0.0331], ["C", "4e", 0.3048, 0.7355, 0.5451], ["C", "4e", 0.4065, 0.6612, 0.0649], ["O", "4e", 0.0313, 0.0914, 0.7542], ["O", "4e", 0.1312, 0.7131, 0.0601], ["O", "4e", 0.2201, 0.0789, 0.4927], ["O", "4e", 0.3635, 0.1106, 0.0369], ["N", "4e", 0.2832, 0.5299, 0.5325], ["H", "4e", 0.0285, 0.6364, 0.8544], ["H", "4e", 0.0642, -0.0258, 0.6863], ["H", "4e", 0.3272, 0.2532, 0.0209], ["H", "4e", 0.4075, 0.5564, 0.9255], ["H", "4e", 0.4226, 0.5553, 0.2073], ["H", "4e", 0.4663, 0.7163, 0.5774]], "relaxed_in": "r²SCAN+rVV10", "starting_structure": "a measured one from the Crystallography Open Database"}}, "values": {"exfoliation_energy_meV_per_Å2": 14.1, "exfoliation_energy_meV_per_atom": 9, "layer_band_gap_eV": 3.91, "layer_gap_is_direct": null, "layer_least_direct_gap_eV": 3.93, "layer_least_direct_gap_at": "Γ", "layer_band_gap_hse06_eV": 5.01, "layer_ionisation_energy_eV": 6.17, "layer_electron_affinity_eV": 2.26, "layer_magnetic_order": "none", "layer_thickness_between_outermost_nuclei_Å": 12.3, "layer_strain_when_freed_percent": 0.0, "layer_spacing_in_the_crystal_Å": 13.16, "shortest_contact_between_layers_Å": 2.44}, "ground_state": {"method": "r²SCAN+rVV10", "program": "dft", "energy_above_hull_meV_per_atom": 217, "magnetic_order": "none"}, "notes_on_the_results": {"notes": ["The layer's gap comes out indirect, with its valence top at Γ and its conduction bottom at a point 0.7 of the way from Γ to Y, but by under 0.1 eV, too little for the method to settle.", "In HSE06, by the DFT code, at the same positions and without spin–orbit coupling, the layer's gap is 5.01 eV, direct or nearly so. The crystal's gap in HSE06 is 4.99 eV."]}, "run_times": {"this_property": ["r²SCAN+rVV10 single point, 10 runs (60 atoms): from 6 s to 14 s (both of those: 48 k-points) on 16 vCPUs (AMD EPYC), summing to 1.8 min.", "r²SCAN+rVV10 relaxation in a fixed cell, 5 runs (60 atoms): from 22 s (16 k-points, cell with vacuum, 7 steps) to 34 s (48 k-points, 8 steps) on 16 vCPUs, summing to 2.2 min.", "r²SCAN+rVV10 single point with band energies, 3 runs (60 atoms, 16 k-points, cell with vacuum): from 16 s (bands at 10 k-points) to 38 s (bands at 43 k-points) on 16 vCPUs (AMD EPYC), summing to 80 s.", "HSE06 single point with band energies (60 atoms, 9 k-points, bands at 1 k-point, cell with vacuum): 26 s on 32 vCPUs (AMD EPYC).", "HSE06 single point with band energies (60 atoms, 12 k-points, bands at 2 k-points): 20 s on 16 vCPUs (AMD EPYC).", "Together these used 1.7 vCPU-hours."]}}